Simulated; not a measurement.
{"formula": "Y2Ni3Ge", "space_group": "P6_3/mmc", "property": "electric field gradients and quadrupole couplings", "method": {"name": "r²SCAN", "program": "our DFT code", "known_error": "In our tests on 74 crystals, 83 quadrupole couplings of various elements lay typically 10% from the measured ones, and within 25% four times in five, though small ones can be far off."}, "notes": ["The gradients are for atoms at rest. Vzz is the tensor's principal value of largest size. A coupling is the size of eQVzz/h, for the isotope's tabulated quadrupole moment Q (Stone, IAEA, INDC(NDS)-0833, 2021).", "The gradient at Ni is less sure than the known error says. In our repeats of gradients over 0.3 × 10²¹ V/m² that passed our other checks, our DFT code's and VASP's sizes differed by over a quarter at 17 of 48 sites of Ni and 12 of 44 of Ir, against 4% of all others."], "caution": "Some of these results are doubtful; see the notes after them.", "structure": {"cell": {"a": 5.209, "c": 8.1}, "sites": [["Y", "4f", "1/3", "2/3", 0.0594], ["Ni", "6h", 0.8326, 0.6652, 0.25], ["Ge", "2a", 0, 0, 0]], "relaxed_in": "r²SCAN", "starting_structure": "a calculated one from the Alexandria database"}, "values": {"sites": {"Y": {"Vzz_1e21_V_per_m2": 0.31, "asymmetry": 0.0}, "Ni": {"Vzz_1e21_V_per_m2": 1.78, "asymmetry": 0.14, "isotope": "61Ni", "quadrupole_coupling_size_MHz": 6.98, "highest_NQR_line_MHz": 3.5}, "Ge": {"Vzz_1e21_V_per_m2": 1.8, "asymmetry": 0.0, "Vzz_axis": "along c", "isotope": "73Ge", "quadrupole_coupling_size_MHz": 8.54, "highest_NQR_line_MHz": 1.42}}}, "ground_state": {"method": "r²SCAN", "program": "our DFT code", "energy_above_hull_meV_per_atom": 61, "magnetic_order": "none"}, "notes_on_the_results": {"notes": ["At Ge, a coarser mesh of k-points changes the gradient by 8%.", "By Löwdin's projections, Ge's p orbital along the axis of Vzz holds 1.14 electrons, and the two across it 1.12 each on average. These counts move charge from anions to cations, so they compare only between sites with like neighbours, and to about 0.03 electron. In our tests an imbalance of under 0.2 electron followed the gradient poorly.", "At Y and Ni, a coarser mesh of k-points may change the gradient by up to a quarter, or by 0.04 × 10²¹ V/m² where it is small."]}, "run_times": {"this_property": ["Our DFT code, r²SCAN single point with electric field gradients (12 atoms, 1,152 k-points): 11 s on 16 vCPUs (AMD EPYC).", "Our DFT code, r²SCAN single point with electric field gradients (12 atoms, 600 k-points): 14 s on 4 vCPUs (AMD EPYC).", "Our DFT code, r²SCAN single point (12 atoms, 600 k-points): 45 s on 4 vCPUs (Intel Xeon).", "Together these used 6.9 vCPU-minutes."]}}